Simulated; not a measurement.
{"step": "Si–H + H′₂ → Si–H′ + HH′", "site": "a dangling bond on Si, backed by one Ge, one O and one Si", "place": "0.4 Å into the Si₀.₅Ge₀.₅ from interface 4, the lower (001) face of Si₀.₅Ge₀.₅ under SiO₂", "stack": "HfO₂/SiO₂ on Si₀.₅Ge₀.₅(001)", "series": ["a molecule that takes the H off one passivated site (at H114, a dangling bond on Si, backed by one Ge, one O and one Si) in a stack of HfO₂/SiO₂ on Si₀.₅Ge₀.₅(001), by the molecule", "X–H + H′₂ → X–H′ + HH′ (X is the site's own atom), at the dangling bond that H114 leaves in a stack of HfO₂/SiO₂ on Si(001), and in stacks of the same bonding, by the channel's share of Ge"], "model": "The clean cell has 289 atoms and is 10.9 × 10.9 Å in the plane. It repeats 16 Å of Si₀.₅Ge₀.₅, 6 Å of amorphous SiO₂, 10 Å of amorphous HfO₂ and 6 Å of amorphous SiO₂, with no vacuum. The cell is a periodic stack of 16 Å of Si₀.₅Ge₀.₅(001), at Si's r²SCAN lattice in the plane, and 10 Å of amorphous HfO₂, of about 9.5 g/cm³, with 6 Å of amorphous SiO₂ between them on each side. The alloy is ordered, and its outermost plane on each face is all Si. The channel's two faces have 24 Si–O and 4 Si–H bonds, and 2 Si–Si between their own atoms. The film has just enough oxygen to close every shell. The learned potentials NEP89 and PET-MAD melted the film and cooled it over about 160 ps, with restraints that kept the faces' chosen bonds, the layers and a small dipole, and kept it from crystallising. It was chosen from several such quenches for a clean gap and a weak field in the channel, in r²SCAN, as HfO₂/SiO₂ on Si(001), whose elements were then changed. r²SCAN made and undid 12 defects in it, to let it settle, and relaxed its atoms and its period. A real interface has many local structures, and this is only one model.", "method": "Plane-wave PAW DFT in our DFT code, with waves that fade out about a cutoff of 510 eV and end at 561, the one k-point (¼, ¼, ¼) and 0.01 eV of Gaussian smearing. A model of springs sketched routes for this step, with its possible partners and the sides from which they meet. A learned potential followed those, and proposed 2 routes. The meta-GGA r²SCAN took a single point at each one's top, and relaxed the ends of each, with all atoms free in a fixed lattice. It ran a climbing-image nudged elastic band of five inner images on 1 of them. The screened hybrid HSE06 then relaxed that route's ends and band again. The values in the double range-separated hybrid HISS are single points on HSE06's structures. The values in r²SCAN+rVV10 and the GGA RPBE are single points on r²SCAN's structures. The periodic images of each stage's fitted dipole are removed by this study's own model of layered dielectrics. Every functional's start, top and end were solved with a search for lower electronic states. This is one step at one site of one model, and another mechanism can be lower. The energies have no vibrations, tunnelling or temperature.", "known_errors": "Against 10 measured activation energies of H₂'s reaction with dangling bonds and of the H's loss, with zero-point terms, HSE06 was 0.35 eV off on average (16% of their size). That missed our marks, but beat predicting no change between like cases. The others' mean misses were: HISS 0.36 eV (17%), r²SCAN 0.39 eV (18%). At the Si and Ge of a channel, its barriers counted from H₂ in the gas were on average 0.33 eV too low (21%), and its energies to free an H atom 0.48 eV too high (18%). Some of the measured barriers count from H₂ dissolved in the oxide, which could move that first error by 0.1 eV (6%) either way. Those are all in Si, SiGe, SiC or SiO₂, and no other material's, passivant's or step's energy was checked. In 162 cases drawn at random, a wider search from another seed found a top over 0.1 eV lower in r²SCAN for 11, by up to 1.05 eV (65% of its barrier). In 124 cases, VASP's r²SCAN barrier on the same structures differed by 0.01 eV on average (0.9%).", "notes": ["In r²SCAN another route's end, with the products placed otherwise, lies 0.67 eV under this one's, so the barrier from there is that much higher."], "conventions": "The reaction energy is the end's less the start's. Each is this route's own local minimum, with the reactants or the products side by side, and their lowest form can lie well under it. Atoms keep their numbers in the clean stack, but for added ones and the site's own H, which follow those, and z runs across the layers. Each near atom is given in one periodic image, so a bond may cross the cell's edge. An IAO charge is an atom's charge in our DFT code's intrinsic atomic orbitals.", "bonds_in_HSE06": {"broken": ["Si4–H290", "Hf266–H291", "H291–H292"], "formed": ["Si4–H291", "H290–H292"]}, "barrier_eV": {"HSE06": 2.31, "HISS": 2.48, "r²SCAN": 2.32, "r²SCAN+rVV10": 2.32, "RPBE": 2.29}, "reverse_barrier_eV": {"HSE06": 1.7, "HISS": 1.84, "r²SCAN": 1.65, "r²SCAN+rVV10": 1.64, "RPBE": 1.6}, "reaction_energy_eV": {"HSE06": 0.62, "HISS": 0.63, "r²SCAN": 0.67, "r²SCAN+rVV10": 0.68, "RPBE": 0.7}, "eV over the neutral passivated site alone and H₂ in the gas": {"start": {"HSE06": -0.1, "HISS": -0.14, "r²SCAN": -0.17, "r²SCAN+rVV10": -0.27, "RPBE": 0.1}, "top": {"HSE06": 2.21, "HISS": 2.33, "r²SCAN": 2.15, "r²SCAN+rVV10": 2.05, "RPBE": 2.39}, "end": {"HSE06": 0.51, "HISS": 0.49, "r²SCAN": 0.5, "r²SCAN+rVV10": 0.41, "RPBE": 0.8}}, "agreement_of_the_functionals": {"spread_of_the_barrier": "0.19 eV, or 8% of HSE06's barrier", "all_give_the_reaction_energy_one_sign": true}, "paths": {"HSE06": {"distance_along_it_angstrom": [0.0, 0.47, 1.78, 3.4, 4.85, 5.91, 6.68], "uncorrected_energy_eV": [0.0, 0.03, 0.18, 0.87, 2.32, 0.73, 0.62], "lengths_angstrom": {"Si4–H290": [1.49, 1.49, 1.48, 1.49, 1.66, 2.23, 2.32], "Si4–H291": [3.61, 3.83, 3.14, 2.69, 1.71, 1.49, 1.49], "Hf266–H291": [2.46, 2.48, 2.8, 3.52, 4.24, 4.25, 4.47], "H290–H292": [2.92, 2.78, 2.27, 1.81, 1.18, 0.75, 0.75], "H291–H292": [0.75, 0.75, 0.75, 0.74, 0.97, 1.85, 2.03]}}, "r²SCAN": {"distance_along_it_angstrom": [0.0, 0.95, 1.91, 3.29, 4.67, 6.11, 7.69], "uncorrected_energy_eV": [0.0, 0.03, 0.0, 0.27, 0.88, 2.32, 0.67], "lengths_angstrom": {"Si4–H290": [1.49, 1.49, 1.49, 1.48, 1.49, 1.66, 2.33], "Si4–H291": [3.64, 4.21, 3.59, 3.09, 2.76, 1.72, 1.49], "Hf266–H291": [2.46, 2.55, 2.47, 2.92, 3.49, 4.22, 4.46], "H290–H292": [2.95, 2.51, 2.9, 2.2, 1.78, 1.18, 0.75], "H291–H292": [0.75, 0.75, 0.75, 0.75, 0.74, 0.98, 2.03]}}}, "hydrogen's_vibrations_in_r²SCAN": {"moving_atoms_with_all_others_held": ["H290", "H291", "H292"], "harmonic_modes_per_cm": {"start": [253, 268, 331, 431, 637, 743, 759, 2144, 4251], "top": ["1210i", 278, 622, 630, 1126, 1148, 1585, 1903, 2057], "end": [224, 324, 436, 590, 608, 681, 912, 2140, 4268]}, "zero_point_energy_to_add_eV": {"barrier": {"H": -0.029, "D": -0.02}, "reverse_barrier": {"H": -0.052, "D": -0.036}, "reaction_energy": {"H": 0.023, "D": 0.016}}}, "rates": {"about": "Estimates as (kT/h) exp(−barrier/kT), with any zero-point term above, and with no entropy or tunnelling. They are for atoms that already lie as at that end, so the supply of a reactant isn't in them. A barrier under 0.15 eV has none, nor has a path with no top between its ends, or an end that is held or that lies over a dip. The isotope ratio is from the harmonic partition functions of the modes above. An error of 0.1 eV is a factor of 18 at 125 °C, and of 6 at 400 °C.", "forward at 125 °C": {"log10_per_second": {"HSE06": -16.0, "HISS": -18.1, "r²SCAN": -16.1, "r²SCAN+rVV10": -16.1, "RPBE": -15.7}, "spread_in_decades": 2.4, "rate_over_that_with_D_for_every_moving_H": 2.2}, "forward at 400 °C": {"log10_per_second": {"HSE06": -3.9, "HISS": -5.2, "r²SCAN": -4.0, "r²SCAN+rVV10": -4.0, "RPBE": -3.8}, "spread_in_decades": 1.4, "rate_over_that_with_D_for_every_moving_H": 2.1}, "reverse at 125 °C": {"log10_per_second": {"HSE06": -7.9, "HISS": -9.7, "r²SCAN": -7.3, "r²SCAN+rVV10": -7.2, "RPBE": -6.7}, "spread_in_decades": 3.0, "rate_over_that_with_D_for_every_moving_H": 2.5}, "reverse at 400 °C": {"log10_per_second": {"HSE06": 0.8, "HISS": -0.2, "r²SCAN": 1.2, "r²SCAN+rVV10": 1.3, "RPBE": 1.6}, "spread_in_decades": 1.8, "rate_over_that_with_D_for_every_moving_H": 2.2}}, "electrons_in_HSE06": {"gap of Si₀.₅Ge₀.₅, eV": 0.74, "start": {"iao_charges": {"H290": -0.12, "H291": 0.03, "H292": 0.03, "Si4": 0.72}}, "top": {"iao_charges": {"H290": -0.2, "H291": -0.07, "H292": 0.15, "Si4": 0.74}}, "end": {"iao_charges": {"H290": -0.02, "H291": -0.12, "H292": 0.05, "Si4": 0.71}}}, "ends_in_HSE06": {"start": [{"atom": "H290", "bonds_angstrom": {"Si4": 1.487}}, {"atom": "H291", "bonds_angstrom": {"H292": 0.755, "Hf266": 2.464}, "bond_angles_degrees": [86.2]}, {"atom": "H292", "bonds_angstrom": {"H291": 0.755}}, {"atom": "Si4", "bonds_angstrom": {"H290": 1.487, "O110": 1.635, "Si10": 2.327, "Ge15": 2.368}, "bond_angles_degrees": [103.7, 104.3, 108.5, 112.1, 112.8, 114.4]}], "end": [{"atom": "H290", "bonds_angstrom": {"H292": 0.752}}, {"atom": "H291", "bonds_angstrom": {"Si4": 1.486}}, {"atom": "H292", "bonds_angstrom": {"H290": 0.752}}, {"atom": "Si4", "bonds_angstrom": {"H291": 1.486, "O110": 1.628, "Si10": 2.34, "Ge15": 2.385}, "bond_angles_degrees": [102.6, 104.7, 105.6, 110.9, 114.5, 116.8]}]}, "near_atoms_in_HSE06_angstrom": {"start": {"H292": [-0.34, -0.31, -3.08], "H291": [-0.78, -0.56, -2.53], "H290": [-0.26, -0.3, -0.16], "Si4": [-0.86, -0.86, 1.08], "O110": [-1.99, -1.97, 0.65], "O115": [2.17, 1.77, -0.19], "O152": [0.24, 2.54, -1.75], "Si10": [-2.06, 0.69, 2.33], "Ge15": [0.71, -2.07, 2.37], "Si185": [1.86, 2.22, -1.69], "O199": [2.32, 1.05, -2.7], "Si5": [2.59, 2.4, 1.27], "O109": [-2.04, 3.33, 0.85], "Si13": [0.75, 3.34, 2.38], "O108": [3.42, -2.17, 0.9], "O155": [-2.55, -2.29, -2.42], "Si18": [-0.64, 1.97, 3.74], "Si14": [3.58, 0.63, 2.4], "Ge23": [2.12, -0.69, 3.77], "Si3": [-2.93, -3.24, 1.07], "Hf266": [-1.88, -1.92, -4.26], "O192": [0.59, -2.33, -4.53], "Ge19": [-3.36, -0.78, 3.72], "Si211": [2.47, 1.23, -4.32], "O267": [-1.72, 2.1, -4.38], "O134": [1.52, 0.04, -4.92], "Ge20": [-0.58, -3.46, 3.86], "Si29": [0.69, 0.62, 5.17], "O187": [-2.79, -0.06, -4.58], "Si224": [-3.23, 1.46, -4.27], "Si166": [1.79, -1.5, -5.33], "O219": [-1.52, -1.4, -6.33]}, "top, those over 0.1 Å from the start": {"H292": [0.0, 0.0, 0.0], "H291": [-0.6, -0.57, -0.5], "H290": [0.38, 0.37, 1.06], "Si4": [-0.81, -0.79, 1.18], "O110": [-1.94, -1.93, 0.77]}, "end, those over 0.1 Å from the start": {"H292": [0.82, 0.62, 0.84], "H291": [-0.44, -0.47, -0.31], "H290": [0.63, 0.7, 1.57], "Si4": [-0.94, -0.92, 1.02], "O110": [-2.1, -2.02, 0.7], "O115": [2.27, 1.84, -0.21], "Si3": [-3.0, -3.31, 1.09]}}, "run_times": ["r²SCAN relaxation in our DFT code (289 atoms): 192 s on 16 vCPUs (AMD EPYC).", "r²SCAN single point with a search for lower states in our DFT code, 4 runs (289 to 291 atoms): 292 to 504 s each on 32 vCPUs (AMD EPYC, Intel Xeon).", "sketches of the reaction's routes from a model of springs: 5 s on 2 vCPUs (Intel Xeon).", "searches for saddles and their ends with a learned potential, and not DFT (291 atoms): 57 s on one shared H100.", "r²SCAN single point in our DFT code, 2 runs (291 atoms): 106 to 222 s each on 16 vCPUs (AMD EPYC, Intel Xeon).", "r²SCAN relaxation of a reaction's end in our DFT code, 4 runs (291 atoms): 204 to 302 s each on 16 vCPUs (AMD EPYC, Intel Xeon).", "r²SCAN elastic band in our DFT code (291 atoms): 1,511 s on 32 vCPUs (AMD EPYC).", "HSE06 relaxation in our DFT code (289 atoms): 46 s on one H200.", "HSE06 single point with a search for lower states in our DFT code (289 atoms): 80 s on one H200.", "HSE06 relaxation of a reaction's end in our DFT code, 2 runs (291 atoms): 588 to 724 s each on 32 vCPUs (AMD EPYC 9755, Intel Xeon).", "HSE06 elastic band in our DFT code (291 atoms): 214 s on one H100.", "HSE06 single point with a search for lower states in our DFT code, 3 runs (291 atoms): 84 to 85 s each on one H100.", "HISS single point with a search for lower states in our DFT code, 3 runs (291 atoms): 101 to 102 s each on one H100.", "HISS single point with a search for lower states in our DFT code (289 atoms): 98 s on one H200.", "RPBE single point with a search for lower states in our DFT code, 4 runs (289 to 291 atoms): 150 to 568 s each on 32 vCPUs (AMD EPYC, Intel Xeon).", "r²SCAN+rVV10 single point with a search for lower states in our DFT code, 4 runs (289 to 291 atoms): 162 to 451 s each on 32 vCPUs (AMD EPYC, Intel Xeon).", "r²SCAN displacements of hydrogen in our DFT code, 3 runs (291 atoms): 1,977 to 2,749 s each on 16 vCPUs (AMD EPYC 9755, Intel Xeon)."]}